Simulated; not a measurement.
{"formula": "Bi4Ge3O12", "space_group": "I-43d", "property": "relaxed structure and ground state", "method": {"name": "r²SCAN", "program": "dft", "spin_orbit_shift_from": {"band gap": "r²SCAN+SOC", "formation energy": "r²SCAN+SOC"}, "in_general": "The crystal is relaxed with density functional theory in a plane-wave PAW code, using r²SCAN, a meta-GGA functional, with spin. DFT starts from a learned potential's guess (PET-MAD or PET-OMat) where that lies near the starting structure, and from the starting structure too where the guess goes far. A few collinear magnetic orders are tried wherever a moment survives, and the relaxation keeps the starting symmetry unless such an order lowers it. All this is at 0 K, for perfectly ordered crystals, without zero-point energy, spin–orbit coupling, a Hubbard U or long-range dispersion forces.", "caveats": ["The edges weren't searched for, so the gap with spin–orbit coupling may be narrower."]}, "structure": {"cell": {"a": 10.543}, "sites": [["Bi", "16c", 0.0865, 0.0865, 0.0865], ["Ge", "12a", 0.375, 0, 0.25], ["O", "48e", 0.0383, 0.1238, 0.6804]], "relaxed_in": "r²SCAN", "starting_structure": "a measured one from the Crystallography Open Database", "before_relaxation": {"space_group": "I-43d", "cell": {"a": 10.524}, "sites": [["Bi", "16c", 0.0875, 0.0875, 0.0875], ["Ge", "12a", 0.375, 0, 0.25], ["O", "48e", 0.0377, 0.1233, 0.6805]]}}, "values": {"volume_Å3_per_atom": 15.42, "density_g_per_cm3": 7.06, "formation_energy_eV_per_atom": -1.602, "cohesive_energy_eV_per_atom": 4.49, "band_gap_eV": 4.18, "least_direct_gap_eV": 4.21, "formation_energy_with_spin_orbit_eV_per_atom": -1.499, "band_gap_with_spin_orbit_eV": 3.71, "magnetic_order": "none"}, "measured": ["Measured at an unlisted temperature: a = 10.524 Å (Kristallografiya 35, 361, 1990; COD 1536787). The relaxed volume is 0.5% larger. In the measured cell, the relaxed fractional coordinates put every atom within 0.02 Å of its measured place."], "notes_on_the_results": {"notes": ["Relaxed Bi₄Ge₃O₁₂: space group I-43d, 38 atoms in the primitive cell, 15.42 Å³ per atom, 7.06 g/cm³", "Neighbours: Bi has 6 O (3 at 2.18 and 3 at 2.61 Å). Ge has 4 O at 1.75 Å [GeO₄ tetrahedron, angles 106 to 117°]. O has 1 Ge at 1.75 Å and 2 Bi at 2.18 and 2.61 Å. The shortest Bi–Ge distance is 3.61 Å and Bi–Bi 3.90 Å.", "Formation energy: −1.602 eV per atom, from rhombohedral Bi (space group R-3m), Ge (space group Fd-3m) and O₂ molecules.", "Magnetism: no moments survive from a start with parallel spins.", "Band gap (r²SCAN): 4.18 eV, indirect, from H to a point near k = (0.73, 0.07, 0). At their nearest, the two edges' k-points lie 0.16 Å⁻¹ apart. The least direct gap is 4.21 eV, at a point near k = (0.8, 0, 0). Here k is in the reciprocal axes of the conventional cell.", "Band gap in r²SCAN, with spin–orbit coupling: 3.71 eV, against 4.18 eV without it. The edges weren't searched for, so the gap with it may be narrower. With it the least direct gap is 3.76 eV.", "In r²SCAN the coupling raises the formation energy by 0.103 eV per atom, to −1.499."]}, "run_times": {"this_calculation": ["The learned potential PET-MAD, first guess at the structure, which DFT may not use (38 atoms): 11 s on 4 vCPUs (AMD EPYC).", "r²SCAN single point, 3 runs (38 atoms): from 21 s (3×3×3 k-mesh) to 1.7 min (3×3×3 k-mesh, spin-polarised) on 4 vCPUs (Intel Xeon), summing to 3.6 min.", "r²SCAN relaxation (38 atoms, 3×3×3 k-mesh, 6 steps): 32 s on 16 vCPUs (Intel Xeon).", "r²SCAN single point with band energies, 2 runs (38 atoms, 3×3×3 k-mesh): 28 s (bands at 11 k-points) and 38 s (bands at 23 k-points) on 16 vCPUs (Intel Xeon).", "r²SCAN+SOC single point with band energies, 2 runs (38 atoms, 3×3×3 k-mesh, bands at 10 k-points): 3.5 to 4.0 min each on 16 vCPUs (Intel Xeon).", "Together these used 2.7 vCPU-hours."]}}